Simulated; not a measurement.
{"material": "amorphous Zr₃₉Hf₃₇La₂₄ oxynitride with 29% N", "family": "amorphous high-κ oxides", "design": {"base": "La", "second": "Hf", "second_percent": 37, "third": "Zr", "third_percent": 39, "fourth": null, "fourth_percent": 0, "nitrogen": 29}, "nominal_atomic_percent": {"Hf": 14.0, "La": 9.08, "N": 18.02, "O": 44.13, "Zr": 14.76}, "method": "One cell of this glass, which learned potentials quenched from the melt and DFT then relaxed. One cell's values scatter about the glass's. Springs kept the hot anions from pairing. So fast a quench leaves more disorder than a real glass has, and the composition may really crystallise or unmix. VASP then calculated the cells in r²SCAN+rVV10 at one k-point, without spin. A cell counts as relaxed if no force is over 0.15 eV/Å. A learned potential proposes how the ions follow a strain or a field, and directions in which it slides are pinned. That can leave one cell's modulus a fifth too high. The moduli are Voigt's averages, an upper bound. Neighbours are counted within 1.32 times the cation's usual distance to its three nearest anions, and their means are over the cations. The mean bond length averages each kind of bond's median. The formation energy is from the elements' crystals and molecules, whose runs had their own cutoff and k-meshes, with no correction. The electrons' responses are plain r²SCAN's. The spectrum is of independent electrons on a finer mesh, with the empty bands raised by HSE06's shift. Tauc's line is fitted where α is 30,000 to 200,000 per cm, and no gap is given where it ends well below the cells' lowest transitions. The index is at 633 nm, from ε∞ in a finite field, with that spectrum's dispersion.", "check_against_measurements": {"summary": "Against measurements on dense films and bulk glasses of oxides and oxynitrides, this method's mean error, and its root-mean-square error in a change, were: density 1% low and 5% (45 cases); Young's modulus 18% low and 21% (29 cases); index 1% high and 3% (34 cases); dielectric constant κ 3% low and 37% (76 cases); Tauc gap 13% low and 23% (31 cases, and 1 with no value). Over amorphous materials of all sorts, they were 1% high and 2% for 50 bond lengths, and 1% high and 13% for 53 coordination numbers. No formation energy or thermal conductivity was compared.", "properties": {"density": {"bar": "met", "least_change_taken_as_resolved": "12%"}, "Young's modulus": {"bar": "missed, with an error in a change of 21% (23% among films), against a bar of 11% and 64% for predicting no change", "least_change_taken_as_resolved": "26%"}, "refractive index": {"bar": "missed, with an error in a change of 4.1% among films, against a bar of 3.5% and 19% for predicting no change", "least_change_taken_as_resolved": "7%"}, "dielectric constant κ": {"bar": "missed, with an error in a change of 37% (45% among films), against a bar of 15% and 90% for predicting no change", "least_change_taken_as_resolved": "57%"}, "Tauc gap": {"bar": "missed, with an error in a change of 23%, against a bar of 9% and 39% for predicting no change", "least_change_taken_as_resolved": "26%"}, "mean bond length": {"bar": "missed, with an error in a change of 2.7% among films, against a bar of 2% and 22% for predicting no change", "least_change_taken_as_resolved": "4%"}, "mean coordination number": {"bar": "missed, with an error in a change of 13% (15% among films), against a bar of 10% and 69% for predicting no change", "least_change_taken_as_resolved": "17%"}}}, "known_limit": "In the comparison with measurements, five of nine films with much La or Zr had a calculated κ of 1.6 to 1.8 times the measured one, though two of LaLuO₃ had a third too little. So a rise in κ that comes from adding either may not be real.", "atoms_in_the_cell": {"Hf": 15, "La": 9, "N": 19, "O": 45, "Zr": 15}, "density_g_per_cm3": 7.415, "youngs_modulus_gpa": 124.451, "mean_coordination": 6.128, "mean_bond_length_angstrom": 2.249, "formation_energy_ev_per_atom": -3.074, "static_dielectric_constant": 27.995, "refractive_index": 2.367, "tauc_gap_ev": 3.352, "bulk_modulus_gpa": 127.446, "shear_modulus_gpa": 46.532, "electronic_dielectric_constant": 5.303, "hse06_gap_between_levels_at_gamma_ev": 3.667, "failures": [], "structure_from_the_learned_potential": {"cubic_cell_side_angstrom": 11.229, "positions_angstrom": {"Hf": [[0.907, 3.255, 0.546], [3.468, 0.266, 5.637], [0.52, 6.58, 0.996], [10.664, 4.168, 9.082], [6.694, 2.555, 2.346], [9.465, 1.71, 1.372], [1.972, 5.807, 9.423], [4.144, 10.979, 2.198], [0.179, 9.02, 9.645], [0.017, 5.68, 3.906], [8.627, 5.345, 2.173], [8.236, 9.277, 7.576], [0.778, 0.759, 3.423], [4.065, 5.612, 1.103], [6.7, 7.828, 1.375]], "La": [[3.021, 3.356, 3.785], [2.466, 0.406, 9.395], [4.171, 3.678, 7.8], [5.712, 8.701, 4.492], [9.053, 3.017, 5.022], [6.531, 11.1, 10.67], [9.808, 0.733, 9.109], [2.913, 6.46, 5.075], [7.973, 5.614, 7.145]], "N": [[1.564, 3.885, 8.303], [10.328, 7.756, 2.699], [9.451, 9.23, 9.181], [5.522, 4.115, 0.503], [1.701, 10.542, 4.714], [8.304, 1.39, 3.034], [0.925, 4.182, 4.924], [5.414, 1.227, 1.33], [4.515, 5.942, 3.073], [0.53, 4.972, 10.747], [2.154, 6.692, 7.494], [10.645, 8.092, 0.136], [2.39, 6.81, 0.157], [9.328, 5.721, 4.448], [8.299, 3.375, 1.058], [10.99, 10.611, 2.4], [10.674, 1.128, 4.945], [5.072, 7.298, 0.228], [7.84, 6.227, 0.452]], "O": [[9.282, 7.674, 6.591], [10.415, 5.175, 7.222], [8.845, 0.179, 0.26], [4.499, 1.998, 9.608], [7.803, 8.936, 0.166], [4.97, 1.464, 6.761], [9.536, 10.713, 6.952], [10.557, 2.549, 10.595], [3.771, 8.45, 5.757], [2.758, 1.192, 2.797], [7.096, 10.894, 8.313], [7.219, 3.474, 6.504], [6.29, 4.895, 8.826], [6.355, 6.543, 5.638], [7.499, 4.202, 3.421], [5.301, 3.051, 3.714], [7.659, 9.402, 5.471], [10.163, 2.695, 7.695], [0.063, 2.302, 2.136], [10.365, 9.454, 4.788], [7.342, 6.968, 3.108], [0.845, 0.879, 7.598], [4.715, 10.891, 4.181], [3.246, 10.623, 7.376], [10.701, 5.005, 2.0], [5.423, 9.301, 2.109], [0.656, 7.348, 5.09], [7.394, 7.498, 8.733], [0.356, 10.928, 10.163], [8.25, 9.514, 2.971], [2.549, 2.046, 5.742], [7.438, 2.216, 9.412], [4.153, 10.573, 11.185], [4.682, 8.141, 8.645], [11.126, 6.914, 9.106], [2.782, 3.977, 1.354], [4.228, 4.612, 5.64], [2.608, 9.421, 1.991], [1.554, 6.772, 2.826], [7.82, 1.026, 5.714], [3.891, 5.327, 9.597], [2.201, 1.946, 11.11], [0.76, 9.071, 7.541], [8.91, 5.123, 9.504], [2.351, 9.1, 9.715]], "Zr": [[0.815, 2.867, 6.664], [4.196, 2.532, 0.251], [3.384, 8.648, 0.252], [7.321, 3.997, 10.529], [5.848, 5.072, 4.345], [8.97, 7.291, 10.18], [9.608, 9.466, 1.41], [5.569, 6.68, 9.54], [3.005, 8.583, 7.673], [0.231, 10.707, 6.258], [6.825, 1.566, 7.314], [0.793, 8.872, 3.439], [0.038, 6.987, 7.048], [8.88, 11.015, 4.466], [8.994, 7.824, 4.359]]}}, "structure_relaxed_by_dft": {"cubic_cell_side_angstrom": 11.205, "positions_angstrom": {"Hf": [[0.846, 3.318, 0.582], [3.556, 0.277, 5.645], [0.493, 6.58, 0.977], [10.592, 4.18, 9.067], [6.696, 2.461, 2.444], [9.431, 1.722, 1.301], [1.929, 5.825, 9.363], [4.164, 10.912, 2.208], [0.188, 8.996, 9.648], [0.071, 5.625, 3.856], [8.565, 5.319, 2.19], [8.191, 9.26, 7.513], [0.832, 0.762, 3.36], [4.012, 5.585, 1.237], [6.706, 7.808, 1.341]], "La": [[3.024, 3.342, 3.819], [2.398, 0.419, 9.437], [4.141, 3.628, 7.901], [5.746, 8.62, 4.446], [9.14, 3.049, 4.976], [6.436, 11.163, 10.57], [9.754, 0.716, 9.025], [2.969, 6.45, 5.137], [7.972, 5.629, 7.148]], "N": [[1.557, 3.89, 8.288], [10.406, 7.736, 2.636], [9.455, 9.169, 9.068], [5.388, 4.11, 0.517], [1.764, 10.529, 4.65], [8.351, 1.364, 3.049], [0.845, 4.06, 4.873], [5.46, 1.182, 1.343], [4.53, 5.75, 3.202], [0.478, 4.994, 10.703], [2.173, 6.731, 7.446], [10.534, 8.053, 0.091], [2.341, 6.831, 0.102], [9.338, 5.696, 4.358], [8.208, 3.346, 1.085], [11.064, 10.56, 2.346], [10.709, 1.099, 4.921], [5.029, 7.222, 0.297], [7.739, 6.151, 0.416]], "O": [[9.242, 7.654, 6.506], [10.39, 5.238, 7.224], [8.783, 0.169, 0.239], [4.526, 1.903, 9.708], [7.779, 8.897, 0.104], [4.99, 1.434, 6.764], [9.545, 10.652, 6.847], [10.471, 2.576, 10.582], [3.853, 8.447, 5.807], [2.8, 1.224, 2.657], [7.146, 10.939, 8.254], [7.086, 3.587, 6.324], [6.258, 4.881, 8.814], [6.319, 6.505, 5.641], [7.451, 4.174, 3.437], [5.284, 2.878, 3.83], [7.654, 9.392, 5.421], [10.088, 2.738, 7.616], [0.013, 2.281, 2.13], [10.426, 9.417, 4.766], [7.401, 6.994, 3.06], [0.768, 0.883, 7.647], [4.764, 10.842, 4.165], [3.154, 10.65, 7.36], [10.657, 4.967, 1.951], [5.418, 9.235, 2.092], [0.693, 7.268, 5.051], [7.33, 7.526, 8.647], [0.269, 10.907, 10.19], [8.304, 9.507, 2.953], [2.541, 1.995, 5.761], [7.445, 2.269, 9.34], [4.094, 10.585, 11.2], [4.62, 8.242, 8.843], [0.009, 6.913, 9.063], [2.676, 4.005, 1.435], [4.154, 4.518, 5.754], [2.627, 9.34, 1.999], [1.625, 6.668, 2.785], [7.902, 1.106, 5.738], [3.871, 5.393, 9.496], [2.139, 2.052, 11.041], [0.77, 9.072, 7.519], [8.863, 5.152, 9.476], [2.308, 9.16, 9.691]], "Zr": [[0.82, 2.837, 6.667], [4.127, 2.474, 0.372], [3.403, 8.616, 0.207], [7.249, 4.031, 10.544], [5.849, 4.863, 4.558], [8.896, 7.316, 10.136], [9.607, 9.509, 1.376], [5.52, 6.662, 9.561], [3.023, 8.608, 7.69], [0.304, 10.694, 6.217], [6.852, 1.666, 7.279], [0.875, 8.857, 3.397], [0.022, 7.066, 7.008], [8.915, 11.002, 4.5], [9.05, 7.824, 4.29]]}}, "run_times": ["melt and quench on the learned potential PET-MAD-S 1.6 (with VASP's single points, to correct its pressure), 6 runs (95 to 103 atoms): 7,395 to 11,347 s each on 4 vCPUs (AMD EPYC).", "r²SCAN+rVV10 relaxation in VASP, 6 runs (95 to 103 atoms): 653 to 7,182 s each on 16 vCPUs (AMD EPYC, Intel Xeon).", "r²SCAN response to a field in VASP, 4 runs (95 to 103 atoms): 2,577 to 4,084 s each on 16 vCPUs (AMD EPYC, Intel Xeon).", "r²SCAN+rVV10 force constants in VASP, 4 runs (95 to 103 atoms): 676 to 1,182 s each on 16 vCPUs (AMD EPYC, Intel Xeon).", "r²SCAN+rVV10 elastic constants in VASP, 6 runs (95 to 103 atoms): 1,308 to 3,447 s each on 16 vCPUs (AMD EPYC, Intel Xeon).", "HSE06 levels in VASP, 4 runs (95 to 103 atoms): 206 to 452 s each on 16 vCPUs (AMD EPYC, Intel Xeon).", "r²SCAN optical spectrum in VASP, 4 runs (95 to 103 atoms): 954 to 1,739 s each on 16 vCPUs (AMD EPYC)."]}